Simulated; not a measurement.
{"formula": "CsK2Sr2Cl7", "space_group": "C2/m", "property": "band gap", "method": {"name": "HSE06, without phonons or spin–orbit coupling, but for the values that name the coupling", "program": "dft"}, "notes": ["Coordinates of k are in the reciprocal axes of the conventional cell."], "values": {"band_gap_eV": 5.98, "gap_type": "indirect", "valence_top_at": "zone-boundary point k = (1, 0, −0.5)", "conduction_bottom_at": "Γ", "least_direct_gap_eV": 6.08, "least_direct_gap_at": "Γ", "band_gap_with_spin_orbit_eV": 5.97}, "structure": {"cell": {"a": 7.947, "b": 7.931, "c": 13.802, "beta": 104.41}, "sites": [["Cs", "2a", 0, 0, 0], ["K", "4i", 0.1105, 0, 0.3608], ["Sr", "4i", 0.4132, 0, 0.7871], ["Cl", "2b", 0, 0.5, 0], ["Cl", "4i", 0.2615, 0, 0.5817], ["Cl", "8j", 0.1714, 0.2549, 0.7975]], "relaxed_in": "r²SCAN+rVV10", "starting_structure": "a calculated one from the Alexandria database"}, "ground_state": {"method": "r²SCAN+rVV10", "program": "dft", "energy_above_hull_meV_per_atom": 88, "band_gap_eV": 5.25, "magnetic_order": "none"}, "notes_on_the_results": {"notes": ["The gap with spin–orbit coupling is HSE06's, less the 0.01 eV that the coupling takes from the gap in r²SCAN on this structure."], "on_the_method": {"known_error": "In our tests on ten ionic halides to which it gave 4 to 6 eV, HSE06 was 1.1 to 2.6 eV narrower than the measured band gap."}}, "run_times": {"this_property": ["HSE06 single point with band energies (12 atoms, 16 k-points, bands at 3 k-points): 18 s on 16 vCPUs (Intel Xeon).", "r²SCAN single point, 2 runs (12 atoms): 13 s (24 k-points) and 26 s (96 k-points) on 4 vCPUs (Intel Xeon).", "r²SCAN single point with band energies (12 atoms, 24 k-points, bands at 79 k-points): 21 s on 16 vCPUs (Intel Xeon).", "r²SCAN single point with band energies (12 atoms, 24 k-points, bands at 20 k-points): 23 s on 4 vCPUs (Intel Xeon).", "r²SCAN+SOC single point with band energies (12 atoms, 24 k-points, with a search for the band edges over many further k-points): 22 s on 16 vCPUs (Intel Xeon).", "Together these used 20 vCPU-minutes.", "Of these, the runs added for a study of the band edges with spin–orbit coupling (methods run: r²SCAN, r²SCAN+SOC) used 16 vCPU-minutes.", "A calculation may also rest on runs that weren't added for it."]}}